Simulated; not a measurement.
{"formula": "Fe3BO6", "space_group": "Pnma", "property": "phonon spectrum", "method": {"name": "harmonic phonons by finite displacements in r²SCAN+U", "program": "The DFT code for the forces and phonopy 4.13 for the interpolation, with our own scripts for the force constants and sums", "known_error": "In our tests of r²SCAN on magnetic insulators, mostly with a U, the highest optical frequency at Γ, without any longitudinal shift, was typically 1% from the measured one and at worst 35% (17 crystals), and the entropy, which lacks the spins' part, up to 22% too low (4)."}, "notes": ["The force constants are from frozen waves at 8 distinct wavevectors, on a superlattice that is at least 8 Å across.", "The LO–TO splitting is from Born charges and ε∞ found by perturbation theory with PBEsol+U, on the crystal as relaxed in PBEsol+U, with a U of 3.5 eV on Fe, so the longitudinal modes and the highest frequency are less sure than the rest.", "The optical frequencies at Γ are without the shift of the longitudinal modes.", "On a superlattice under 10 Å across the displacements may be off by 5% or more, since it has few of the long waves on which they rest.", "The sums over the modes are given whether or not the crystal survives to each temperature, and leave out anharmonicity, thermal expansion and the spins' part.", "An instability between the calculated wavevectors could be missed, as could a weak one to a uniform strain.", "The Debye temperature is that of a Debye spectrum with the same mean frequency, and can lie far from the usual one, which rests on the sound waves.", "The dispersion's lines are in the reciprocal axes of the conventional cell, and run from Γ up to the wave that doubles the primitive cell. A point with * is interpolated, which is least sure for the lowest branches, and can make a real mode imaginary. At ζ = 0 the longitudinal modes have their shift for that direction. On a superlattice under 10 Å across, a low mode with * can be off by half or more, as one was in our test of HfVGe. Only the lowest and the highest modes are listed, and … stands for the rest.", "Wavevectors q are in the reciprocal axes of the conventional cell.", "The remaining notes are on the crystal's structure and ground state.", "In our tests on oxides, the gap in r²SCAN with a U missed measured ones by 0.5 eV on average, and was about as often too wide as too narrow.", "r²SCAN+U can choose the wrong magnetic order, or give one to a crystal that really has none."], "values": {"has_imaginary_modes": false, "highest_frequency_cm-1": 1077, "optical_frequencies_at_gamma_cm-1": [111, 121, 122, 122, 147, 150, 151, 159, 164, 172, 173, 177, 178, 178, 181, 182, 201, 202, 214, 216, 221, 228, 230, 237, 241, 242, 254, 259, 277, 279, 282, 290, 291, 292, 293, 293, 304, 306, 307, 308, 312, 315, 316, 317, 322, 325, 326, 331, 335, 342, 353, 369, 378, 384, 384, 386, 387, 388, 401, 406, 409, 412, 412, 413, 431, 454, 454, 457, 470, 470, 483, 488, 488, 491, 496, 508, 526, 528, 528, 530, 570, 591, 592, 599, 605, 606, 615, 615, 628, 635, 651, 661, 698, 702, 705, 711, 721, 722, 723, 741, 755, 797, 798, 803, 806, 813, 821, 832, 839, 866, 875, 891, 908, 1002, 1003, 1009, 1009], "highest_longitudinal_frequency_at_gamma_cm-1": 1065, "frequencies_at_zone_boundary_cm-1": {"q = (1/2, 0, 0)": [68, 68, 68, 68, 130, 130, 140, 140, 144, 144, 150, 150, 168, 168, 174, 174, 180, 180, 200, 200, 202, 202, 213, 213, 223, 223, 230, 230, 262, 262, 276, 276, 285, 285, 291, 291, 295, 295, 303, 303, 309, 309, 311, 311, 316, 316, 321, 321, 332, 332, 342, 342, 359, 359, 374, 374, 383, 383, 392, 392, 394, 394, 408, 408, 411, 411, 427, 427, 453, 453, 463, 463, 484, 484, 492, 492, 500, 500, 502, 502, 532, 532, 585, 585, 594, 594, 599, 599, 611, 611, 629, 629, 639, 639, 677, 677, 707, 707, 713, 713, 720, 720, 750, 750, 797, 797, 804, 804, 818, 818, 855, 855, 879, 879, 914, 914, 1003, 1003, 1009, 1009], "q = (0, 1/2, 0)": [81, 81, 89, 89, 126, 126, 145, 145, 150, 150, 158, 158, 167, 167, 169, 169, 191, 191, 205, 205, 208, 208, 211, 211, 225, 225, 245, 245, 246, 246, 254, 254, 271, 271, 286, 286, 296, 296, 298, 298, 303, 303, 303, 303, 318, 318, 321, 321, 335, 335, 344, 344, 363, 363, 378, 378, 384, 384, 391, 391, 405, 405, 406, 406, 417, 417, 419, 419, 454, 454, 458, 458, 484, 484, 492, 492, 500, 500, 512, 512, 523, 523, 558, 558, 602, 602, 608, 608, 620, 620, 628, 628, 636, 636, 677, 677, 696, 696, 717, 717, 730, 730, 747, 747, 808, 808, 812, 812, 833, 833, 845, 845, 886, 886, 892, 892, 1006, 1006, 1006, 1006], "q = (1/2, 1/2, 0)": [99, 99, 99, 99, 111, 111, 111, 111, 168, 168, 168, 168, 186, 186, 186, 186, 191, 191, 191, 191, 205, 205, 205, 205, 218, 218, 218, 218, 253, 253, 253, 253, 285, 285, 285, 285, 296, 296, 296, 296, 305, 305, 305, 305, 320, 320, 320, 320, 344, 344, 344, 344, 368, 368, 368, 368, 385, 385, 385, 385, 406, 406, 406, 406, 415, 415, 415, 415, 455, 455, 455, 455, 492, 492, 492, 492, 508, 508, 508, 508, 543, 543, 543, 543, 603, 603, 603, 603, 626, 626, 626, 626, 652, 652, 652, 652, 703, 703, 703, 703, 741, 741, 741, 741, 809, 809, 809, 809, 843, 843, 843, 843, 887, 887, 887, 887, 1006, 1006, 1006, 1006], "q = (1/2, 0, 1/2)": [113, 113, 136, 136, 152, 152, 157, 157, 158, 158, 162, 162, 175, 175, 178, 178, 183, 183, 187, 187, 200, 200, 230, 230, 230, 230, 234, 234, 236, 236, 254, 254, 277, 277, 279, 279, 279, 279, 281, 281, 297, 297, 297, 297, 298, 298, 328, 328, 343, 343, 352, 352, 353, 353, 359, 359, 367, 367, 377, 377, 395, 395, 407, 407, 417, 417, 429, 429, 447, 447, 466, 466, 476, 476, 477, 477, 545, 545, 549, 549, 561, 561, 561, 561, 596, 596, 601, 601, 604, 604, 606, 606, 624, 624, 652, 652, 672, 672, 699, 699, 715, 715, 741, 741, 812, 812, 813, 813, 833, 833, 838, 838, 848, 848, 853, 853, 1064, 1064, 1072, 1072], "q = (0, 0, 1/2)": [113, 113, 137, 137, 144, 144, 150, 150, 158, 158, 169, 169, 174, 174, 179, 179, 180, 180, 197, 197, 205, 205, 224, 224, 231, 231, 235, 235, 241, 241, 247, 247, 270, 270, 272, 272, 279, 279, 289, 289, 293, 293, 297, 297, 308, 308, 330, 330, 339, 339, 343, 343, 361, 361, 363, 363, 366, 366, 373, 373, 398, 398, 409, 409, 414, 414, 432, 432, 445, 445, 454, 454, 479, 479, 488, 488, 538, 538, 546, 546, 563, 563, 563, 563, 595, 595, 597, 597, 608, 608, 609, 609, 623, 623, 655, 655, 669, 669, 697, 697, 715, 715, 744, 744, 812, 812, 813, 813, 832, 832, 833, 833, 839, 839, 866, 866, 1061, 1061, 1074, 1074], "q = (0, 1/2, 1/2)": [130, 130, 134, 134, 144, 144, 151, 151, 154, 154, 162, 162, 183, 183, 190, 190, 191, 191, 196, 196, 204, 204, 207, 207, 230, 230, 233, 233, 236, 236, 255, 255, 260, 260, 279, 279, 283, 283, 284, 284, 295, 295, 308, 308, 315, 315, 317, 317, 342, 342, 343, 343, 358, 358, 364, 364, 364, 364, 375, 375, 394, 394, 412, 412, 418, 418, 430, 430, 456, 456, 458, 458, 460, 460, 507, 507, 527, 527, 532, 532, 555, 555, 574, 574, 601, 601, 602, 602, 611, 611, 620, 620, 625, 625, 649, 649, 669, 669, 682, 682, 721, 721, 745, 745, 812, 812, 813, 813, 832, 832, 834, 834, 839, 839, 865, 865, 1064, 1064, 1070, 1070], "q = (1/2, 1/2, 1/2)": [139, 139, 139, 139, 144, 144, 144, 144, 157, 157, 157, 157, 182, 182, 182, 182, 190, 190, 190, 190, 212, 212, 212, 212, 225, 225, 225, 225, 254, 254, 254, 254, 269, 269, 269, 269, 284, 284, 284, 284, 302, 302, 302, 302, 312, 312, 312, 312, 342, 342, 342, 342, 362, 362, 362, 362, 372, 372, 372, 372, 401, 401, 401, 401, 425, 425, 425, 425, 450, 450, 450, 450, 490, 490, 490, 490, 526, 526, 526, 526, 568, 568, 568, 568, 604, 604, 604, 604, 610, 610, 610, 610, 637, 637, 637, 637, 677, 677, 677, 677, 733, 733, 733, 733, 813, 813, 813, 813, 836, 836, 836, 836, 850, 850, 850, 850, 1067, 1067, 1067, 1067]}, "dispersion_cm-1": {"(ζ, 0, 0)": {"ζ = 0": [0, 0, 0, 111, 121, 123, 125, 147, 150, 151, 159, 164, 172, 173, 177, 178, 179, "…", 908, 1002, 1003, 1009, 1010], "ζ = 1/4*": [35, 35, 67, 95, 98, 131, 140, 145, 146, 149, 155, 165, 168, 172, 173, "…", 912, 1002, 1003, 1009, 1009], "ζ = 1/2": [68, 68, 68, 68, 130, 130, 140, 140, 144, 144, 150, 150, 168, 168, 174, 174, 180, 180, 200, 200, 202, 202, 213, 213, 223, 223, 230, 230, 262, 262, "…", 855, 855, 879, 879, 914, 914, 1003, 1003, 1009, 1009]}, "(0, ζ, 0)": {"ζ = 0": [0, 0, 0, 111, 121, 122, 123, 147, 150, 151, 159, 164, 173, 177, 178, 179, 179, "…", 908, 1002, 1003, 1009, 1009], "ζ = 1/4*": [41, 46, 80, 114, 119, 124, 126, 133, 149, 153, 154, 162, 171, 171, 175, "…", 900, 1003, 1004, 1008, 1008], "ζ = 1/2": [81, 81, 89, 89, 126, 126, 145, 145, 150, 150, 158, 158, 167, 167, 169, 169, 191, 191, 205, 205, 208, 208, 211, 211, 225, 225, 245, 245, 246, 246, "…", 845, 845, 886, 886, 892, 892, 1006, 1006, 1006, 1006]}, "(0, 0, ζ)": {"ζ = 0": [0, 0, 0, 111, 121, 122, 123, 147, 150, 151, 159, 164, 172, 173, 177, 178, 179, "…", 908, 1002, 1009, 1009, 1065], "ζ = 1/4*": [76, 83, 116, 128, 130, 140, 148, 149, 151, 153, 157, 165, 169, 169, 173, "…", 886, 1037, 1037, 1042, 1073], "ζ = 1/2": [113, 113, 137, 137, 145, 145, 150, 150, 158, 158, 169, 169, 174, 174, 179, 179, 180, 180, 197, 197, 205, 205, 224, 224, 231, 231, 235, 235, 241, 241, "…", 833, 833, 839, 839, 866, 866, 1061, 1061, 1074, 1074]}}, "density_of_states": {"bin_width_cm-1": 100, "percent_of_modes": [1, 15, 18, 17, 11, 8, 11, 5, 10, 0, 3]}, "mean_frequency_cm-1": 447, "mean_frequency_by_element_cm-1": {"Fe": 252, "B": 790, "O": 488}, "debye_temperature_of_the_mean_frequency_K": 858, "widest_gap_cm-1": 87, "branch_groups": [{"branches": 68, "range_cm-1": [0, 435], "kinetic_energy_percent": {"Fe": 50, "O": 48}}, {"branches": 36, "range_cm-1": [444, 755], "kinetic_energy_percent": {"O": 91}}, {"branches": 12, "range_cm-1": [797, 915], "kinetic_energy_percent": {"B": 51, "O": 48}}, {"branches": 4, "range_cm-1": [1002, 1077], "kinetic_energy_percent": {"B": 74, "O": 25}}], "zero_point_energy_meV_per_atom": 83.2, "vibrational_free_energy_meV_per_atom": {"50 K": 83, "100 K": 82, "200 K": 77, "298 K": 65, "600 K": -5, "1000 K": -150}, "vibrational_entropy_J_per_K_mol_atoms": {"50 K": 0.4, "100 K": 2.6, "200 K": 8.7, "298 K": 14.7, "600 K": 28.6, "1000 K": 40.5}, "isochoric_heat_capacity_J_per_K_mol_atoms": {"50 K": 1.3, "100 K": 5.5, "200 K": 12.7, "298 K": 17.1, "600 K": 22.3, "1000 K": 23.9}, "isochoric_specific_heat_at_298_K_J_per_g_K": 0.622, "mean_on_site_force_constant_N_per_m": {"Fe": 262, "B": 436, "O": 261}, "rms_displacement_along_one_axis_at_298_K_Å": {"Fe": 0.064, "B": 0.064, "O": 0.069}, "rms_displacement_along_one_axis_at_0_K_Å": {"Fe": 0.038, "B": 0.05, "O": 0.052}, "rms_displacement_by_axis_at_298_K_Å": {"Fe": {"a": 0.063, "b": 0.063, "c": 0.066}, "B": {"a": 0.067, "b": 0.066, "c": 0.058}, "O": {"a": 0.07, "b": 0.071, "c": 0.068}}}, "structure": {"cell": {"a": 10.06, "b": 8.549, "c": 4.474}, "sites": [["Fe", "4c", 0.0874, 0.25, 0.0256], ["Fe", "8d", 0.1288, 0.5646, 0.5195], ["B", "4c", 0.2827, 0.25, 0.5894], ["O", "4c", 0.2814, 0.25, 0.2684], ["O", "4c", 0.4189, 0.25, 0.7249], ["O", "8d", 0.0348, 0.0824, 0.2656], ["O", "8d", 0.2148, 0.1119, 0.7342]], "relaxed_in": "r²SCAN+U (U = 2.5 eV on Fe)", "starting_structure": "a measured one from the Crystallography Open Database"}, "ground_state": {"method": "r²SCAN+U", "program": "dft", "energy_above_hull_meV_per_atom": 3, "magnetic_order": "antiferromagnetic"}, "notes_on_the_results": {"notes": ["The zone's boundary is listed only where a wave doubles the cell. The softest mode there has 65% of its kinetic energy on Fe and 31% on O, and moves the atoms mostly along b.", "The forces are those of its calculated antiferromagnetic order at 0 K."]}, "run_times": {"this_property": ["r²SCAN+U single point, 148 runs (spin-polarised): from 29 s (40 atoms, 64 k-points) to 2.7 min (80 atoms, 32 k-points) on 16 vCPUs, summing to 4.0 h.", "PBEsol+U single point, 2 runs (40 atoms, spin-polarised): 18 s (45 k-points) and 26 s (108 k-points) on 16 vCPUs (AMD EPYC).", "PBEsol+U relaxation (40 atoms, 45 k-points, spin-polarised, 5 steps): 25 s on 16 vCPUs (AMD EPYC).", "PBEsol+U single point with band energies, 3 runs (40 atoms, 108 k-points, spin-polarised): from 36 s (bands at 17 k-points) to 51 s (bands at 71 k-points) on 16 vCPUs (AMD EPYC), summing to 2.1 min.", "PBEsol+U DFPT permittivity and Born charges with their ground state (40 atoms, 40 k-points, further k-points of its own for the field's response, spin-polarised): 2.5 min on 16 vCPUs (AMD EPYC).", "phonopy, phonon spectrum and thermal properties from given force constants (40 atoms): 11 s on 4 vCPUs (AMD EPYC).", "phonopy, phonon density of states from given force constants (40 atoms): 4 s on 4 vCPUs (AMD EPYC).", "phonopy, phonon dispersion from given force constants (40 atoms): 2 s on 4 vCPUs (AMD EPYC).", "Together these used 65 vCPU-hours."]}}